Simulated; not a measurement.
{"formula": "YAl3N4", "space_group": "Cm", "property": "point defect", "of": {"defect": "interstitial Ru"}, "method": {"name": "DD-RSH-CAM supercell at one k-point, with the atoms relaxed from where r²SCAN left them after a search in PBEsol, and corrected for its size", "program": "VASP 6.6.1, with our DFT code for the band gap and the permittivities, and pydefect 0.10.1 for the correction", "known_error": "Only four levels of V to Ni in semiconductors were checked, which were 0.5 eV from measured ones on average and up to 1.2; those tests had no relaxation in the hybrid and no 4d or 5d guest. This method failed a later check on impurities of many sorts, though it would have passed without the cases in Ge. It missed 6 of 24 measured levels, and we allowed at most a fifth. With each missed one put at a band edge, it was off by 19% of the gap on average, and a guess of mid-gap by 28%. That leaves out 82 more, which it hadn't settled or hadn't been run for. Of the 17 in hosts other than Ge it missed 3, and was off by 14%, against that guess's 25%."}, "notes": ["Charges from +4 to −4 were calculated, in a supercell of 72 atoms whose images lie 9.8 Å apart. There, at one mean-value k-point, away from Γ, VASP relaxed 91 defect structures with PBEsol, and then, with r²SCAN, the best at each charge that the defect held. A relaxation stops, often at its first step in the second functional, once it is predicted to gain under 4 meV more in the first or 8 meV in the second, and that gain is counted. One that runs out of steps may have up to 50 meV left. The size correction (after Kumagai and Oba) uses a static permittivity of 9.6 to 11.5 by axis.", "Only its likeliest places were calculated, so a lower one may have been missed.", "The remaining notes are on the crystal's structure and ground state.", "The gap in r²SCAN is typically 20 to 30% too narrow, by our tests."], "caution": "Some of these results are doubtful; see the notes after them.", "structure": {"cell": {"a": 11.845, "b": 3.27, "c": 5.734, "beta": 118.32}, "sites": [["Y", "2a", 0, 0, 0], ["Al", "2a", 0.236, 0, 0.8851], ["Al", "2a", 0.4981, 0, 0.4855], ["Al", "2a", 0.7509, 0, 0.4139], ["N", "2a", 0.0531, 0, 0.6809], ["N", "2a", 0.3038, 0, 0.2897], ["N", "2a", 0.5733, 0, 0.2668], ["N", "2a", 0.7878, 0, 0.784]], "relaxed_in": "r²SCAN", "starting_structure": "an ordered model of a disordered alloy, made by putting other elements into a structure from the Materials Project or the Crystallography Open Database and relaxing it with the learned potential PET-OMat"}, "values": {"stable_charges": null, "transition_levels": null}, "ground_state": {"method": "r²SCAN", "program": "our DFT code", "energy_above_hull_meV_per_atom": 276, "magnetic_order": "none"}, "notes_on_the_results": {"notes": ["The defect's levels aren't settled, since at a charge of −4 the whole cell rearranged. Started from the same rearrangement, the perfect supercell gains nothing that matters in PBEsol, so the rearrangement is the defect's own, and reaches too far for this cell. The study goes on without counting those runs of the defect, so none of the numbers below is settled. That leaves no calculated state at a charge of −4, though one there may be stable. It may lie far lower, so any formation energy below may be far too high, and any charge beyond those that were calculated is a guess.", "VASP then relaxed the perfect cell and nine of the defect's structures in DD-RSH-CAM, on the same lattice. The perfect cell's atoms moved by up to 0.01 Å, which gained 0.05 eV, and the defect's structures were given the same moves beforehand. The valence-band top is the perfect cell's highest level, moved by r²SCAN's step from its k-point to the true top. The gap of 4.30 eV is DD-RSH-CAM's by our DFT code on r²SCAN's structure, plus the 0.05 eV by which relaxing widened it at the cell's k-point. DD-RSH-CAM's share of exact exchange falls from 100% at short range to 20% at long range, which is the inverse of the crystal's electronic permittivity, and is half way between at 0.4 Å.", "Its levels in DD-RSH-CAM aren't settled, since not every run finished soundly.", "Counting from the valence-band top, the study from r²SCAN's energies, in HSE06's gap of 3.7 eV, has (+4/+3) at 0.41 eV; (+3/+2) at 0.42 eV; (+2/0) at 2.11 eV; (0/−1) at 2.30 eV; (−1/−2) at 2.74 eV; (−2/−3) at 3.24 eV. That puts (+4/+3) 3.30 eV, (+3/+2) 3.29 eV, (+2/0) 1.60 eV, (0/−1) 1.41 eV, (−1/−2) 0.97 eV and (−2/−3) 0.47 eV below HSE06's conduction-band bottom.", "These further numbers aren't settled. A state at a charge of −2 isn't counted, since in the hybrid even the atoms far from the defect moved a long way. A state at a charge of −4 isn't counted, since the whole cell rearranged before the hybrid's own relaxation. If they are counted, then by DD-RSH-CAM's own states, at +4, +3, +2, +1, 0, −1, −2, −3 and −4, (+4/+2) lies 0.75 eV above the valence-band top, (+2/0) lies 1.76 eV below the conduction-band bottom, (0/−2) lies 1.43 eV below the conduction-band bottom, (−2/−3) lies 0.16 eV below the conduction-band bottom and the uncounted state at a charge of −4 misses being stable by 0.16 eV.", "No functional gave this defect settled charges or levels, so there are none to compare."]}, "run_times": {"this_property": ["Our DFT code, r²SCAN DFPT permittivity and Born charges with their ground state (8 atoms, 96 k-points, further k-points of its own for the field's response): 7 s on 16 vCPUs (AMD EPYC).", "Our DFT code, RPA@r²SCAN dielectric matrix at one q-point with its ground state (8 atoms, 6 k-points, 877 empty bands, 150 eV screening cutoff): 14 s on 4 vCPUs (AMD EPYC).", "Our DFT code, DD-RSH-CAM single point (8 atoms, 108 k-points): 27 s on 16 vCPUs (AMD EPYC).", "Our DFT code, DD-RSH-CAM's screened stand-in single point with band energies (8 atoms, 108 k-points, bands at 3 k-points): 41 s on 16 vCPUs (AMD EPYC).", "Our DFT code, r²SCAN single point (8 atoms, 96 k-points): 4 s on 4 vCPUs (AMD EPYC).", "Our DFT code, HSE06 single point with band energies (8 atoms, 108 k-points, bands at 3 k-points): 39 s on 16 vCPUs (AMD EPYC).", "Our DFT code, r²SCAN single point with band energies (8 atoms, 225 k-points, bands at 4 k-points): 8 s on 4 vCPUs (AMD EPYC).", "Our DFT code, r²SCAN DFPT Γ-point phonons, permittivity and Born charges with their ground state (8 atoms, 96 k-points, further k-points of its own for the field's response): 10 s on 16 vCPUs (AMD EPYC).", "pydefect, finite-size charge corrections, 93 runs: 2 to 4 s each on 4 vCPUs (AMD EPYC), summing to 3.7 min.", "Its runs, timed or not, include those on the perfect crystal, and the semilocal search for the defect's structures."]}}